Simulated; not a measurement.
{"formula": "Ba3RhZn2", "space_group": "Pnma", "property": "Bader charges", "method": {"name": "r²SCAN, with Bader's analysis of the density", "program": "our DFT code", "known_error": "In our tests on over 100 crystals, our DFT code's and VASP's mean charges of an element differed by 0.01 e in the median, and by about 0.3 e at most, in perchlorates, where our DFT code's match a calculation with all the electrons."}, "notes": ["Sites are numbered by element in the order of the structure's list, and are given only where an element's atoms differ by 0.05 e or more.", "A Bader charge is not an oxidation state: in a salt it's usually smaller, and in an alloy it also counts how the atoms share the space.", "Our own script averages the atoms' charges, and gives any maximum of the density on a bond between two like atoms of a non-metal or metalloid to those atoms.", "Electrons between the atoms, as in an electride, count as an atom's unless the density has a maximum there."], "values": {"mean_charges_e": {"Ba": 1.01, "Rh": -1.35, "Zn": -0.83}, "charges_of_unlike_sites_e": {"Ba1": 1.01, "Ba2": 0.95, "Ba3": 1.06, "Zn1": -1.07, "Zn2": -0.6}, "mean_basin_volumes_Å3": {"Ba": 35.0, "Rh": 30.4, "Zn": 35.2}}, "structure": {"cell": {"a": 13.503, "b": 4.478, "c": 13.613}, "sites": [["Ba", "4c", 0.0679, 0.25, 0.1293], ["Ba", "4c", 0.2135, 0.25, 0.801], ["Ba", "4c", 0.3895, 0.25, 0.0572], ["Rh", "4c", 0.1314, 0.25, 0.3699], ["Zn", "4c", 0.2832, 0.25, 0.4849], ["Zn", "4c", 0.4515, 0.25, 0.8225]], "relaxed_in": "r²SCAN", "starting_structure": "a calculated one from the Alexandria database"}, "ground_state": {"method": "r²SCAN", "program": "our DFT code", "energy_above_hull_meV_per_atom": 28, "magnetic_order": "none"}, "run_times": {"this_property": ["Our DFT code, r²SCAN single point with Bader charges (24 atoms, 108 k-points): 33 s on 16 vCPUs (AMD EPYC)."]}}